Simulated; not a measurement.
{"formula": "RbTlCu2I4", "space_group": "I222", "property": "refractive index and optical absorption", "method": {"name": "r²SCAN with spin–orbit coupling, by independent particles, with the shift that would give HSE06's gap without the coupling, and without excitons, local fields or phonons", "program": "dft", "known_error": "In our tests it missed 15 measured gaps of compounds of Tl, Pb or Bi by 0.4 eV on average, mostly too low, and eight refractive indices were 4% too high."}, "notes": ["Each transition is smeared by 0.1 eV, which limits how well an onset is placed.", "In our tests on five halides of Tl or Pb, HSE06's gap with the coupling was 0.4 to 1.0 eV narrower than the measured one.", "The remaining notes are on the crystal's structure and ground state.", "r²SCAN binds monovalent Cu in halides too weakly against divalent Cu and the metal, by 0.3 to 0.5 eV for each Cu atom in our tests against measurement. So it makes the real CuCl, CuBr and CuI unstable, and halides with less Cu too stable.", "r²SCAN+rVV10 puts Cu's and Ag's filled d levels too high, so such a compound's gap is typically 1 to 2 eV too narrow, and can close.", "With spin–orbit coupling a gap in r²SCAN+rVV10 is usually too narrow, so it needn't be nearer the real one than the gap without."], "values": {"refractive_index_at_long_wavelengths": 2.12, "electronic_permittivity": 4.49, "refractive_index_at_589_nm": 2.23, "refractive_index_at_589_nm_by_polarisation": {"along a": 2.27, "along b": 2.21, "along c": 2.21}, "birefringence_at_long_wavelengths": 0.071, "birefringence_at_589_nm": 0.062, "abbe_number": 12, "onset_of_direct_absorption_at_1_per_μm_eV": 3.28, "onset_above_band_gap_eV": 0.15, "onset_of_direct_absorption_at_10_per_μm_eV": 3.64, "direct_absorption_at_589_nm_per_μm": 0, "efficiency_of_an_ideal_solar_cell_0.5_μm_thick_by_direct_absorption_percent": 2.3}, "structure": {"cell": {"a": 8.316, "b": 8.515, "c": 8.254}, "sites": [["Rb", "2a", 0, 0, 0], ["Tl", "2c", 0, 0, 0.5], ["Cu", "4j", 0, 0.5, 0.1534], ["I", "8k", 0.2029, 0.3052, 0.7797]], "relaxed_in": "r²SCAN+rVV10", "starting_structure": "a calculated one from the Alexandria database"}, "ground_state": {"method": "r²SCAN+rVV10", "program": "dft", "energy_above_hull_meV_per_atom": 86, "magnetic_order": "none"}, "notes_on_the_results": {"notes": ["Every transition is moved up by 0.98 eV, which without the coupling would make the least direct gap 3.75 eV, as in HSE06. The coupling narrows r²SCAN's least direct gap by 0.56 eV, to 2.21 eV, which the shift makes 3.19 eV. It narrows r²SCAN's band gap by 0.55 eV, and the same change turns the 3.68 eV in HSE06 into 3.13 eV.", "Some polarisation reaches 1 per μm at 3.24 eV, and at 3.43 eV all of them do, a spread of 0.19 eV. By axis, it is first reached at 3.43 eV along a, 3.25 eV along b and 3.24 eV along c.", "Up to 10 eV, the mean ε₂, smoothed by 0.1 eV, has peaks of 3.9 at 4.0 eV and 5.2 at 5.7 eV.", "Sunlight (AM1.5G) offers 1.2 mA/cm² above the band gap of 3.13 eV, of which a film 500 nm thick on a mirror, with no reflection at its front, absorbs 0.9 by direct transitions. With only the radiative loss of a perfect absorber with that gap, a film's efficiency would be 2.3%.", "Without the coupling, by the same functional and shift, absorption would reach 1 per μm at 3.75 eV, which is 0.07 eV above its band gap of 3.68 eV; the index at 589 nm would be 2.19; the Abbe number would be 14.3; a film's efficiency would be 0.4%.", "HSE06's own gap with the coupling is 2.92 eV, where this spectrum takes 3.13."]}, "run_times": {"this_property": ["r²SCAN single point, 2 runs (8 atoms): 9 s (32 k-points) and 31 s (5×5×5 k-mesh) on 4 vCPUs (Intel Xeon).", "r²SCAN single point with band energies, 3 runs (8 atoms, 32 k-points): from 30 s (bands at 56 k-points) to 63 s (bands at 35 k-points) on 4 vCPUs (Intel Xeon), summing to 2.2 min.", "HSE06 single point with band energies (8 atoms, 32 k-points, bands at 5 k-points): 48 s on 16 vCPUs (Intel Xeon).", "r²SCAN+SOC single point with band energies (8 atoms, 32 k-points, with a search for the band edges over many further k-points): 25 s on 16 vCPUs (Intel Xeon).", "r²SCAN+SOC single point with independent-particle optics (8 atoms, 96 k-points, 2,592-point k-mesh for the optics, 228 bands): 18 min on 16 vCPUs (Intel Xeon).", "r²SCAN single point with independent-particle optics (8 atoms, 96 k-points, 2,592-point k-mesh for the optics, 114 bands): 2.1 min on 16 vCPUs (Intel Xeon).", "r²SCAN single point with independent-particle optics (8 atoms, 4×4×4 k-mesh, 114 bands, k·p interpolation between the k-points): 2.8 min on 4 vCPUs (Intel Xeon).", "Together these used 6.0 vCPU-hours."]}}